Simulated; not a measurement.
{"formula": "InZr3S6", "space_group": "P2_1/m", "property": "electric field gradients and quadrupole couplings", "method": {"name": "r²SCAN", "program": "dft", "known_error": "In our tests on 74 crystals, none a known magnet or with a U, 83 quadrupole couplings lay typically 10% from the measured ones, but small ones can be far off, and in four salts with nearly degenerate d orbitals Fe's Mössbauer splittings were mostly 1.6 to 3 times too large."}, "notes": ["The gradients are for atoms at rest. Vzz is the tensor's principal value of largest size. A coupling is the size of eQVzz/h, for the isotope's tabulated quadrupole moment Q (Stone, IAEA, INDC(NDS)-0833, 2021). A site's number counts its element's sites in the structure's order.", "Spin–orbit coupling is left out, which can move the gradients at and beside In. In our tests it moved some heavy elements' by next to nothing, and Bi's in Bi₂Se₃ by over half.", "The gradients are those of the magnetic state, whose order, uneven filling of the orbitals or slight distortion can give a site a gradient or an asymmetry that the structure's symmetry forbids. Where it makes a site's atoms differ, the largest is given. An NQR line leaves out the hyperfine field of that order, which would split it."], "caution": "Some of these results are doubtful; see the notes after them.", "values": {"sites": {"In": {"Vzz_1e21_V_per_m2": -5.71, "asymmetry": 0.21, "Vzz_axis": "towards a neighbouring S", "isotope": "115In", "quadrupole_coupling_size_MHz": 107, "highest_NQR_line_MHz": 17.7}, "Zr1": {"Vzz_1e21_V_per_m2": 5.87, "asymmetry": 0.37, "isotope": "91Zr", "quadrupole_coupling_size_MHz": 25.0, "highest_NQR_line_MHz": 7.31}, "Zr2": {"Vzz_1e21_V_per_m2": 4.14, "asymmetry": 0.75, "isotope": "91Zr", "quadrupole_coupling_size_MHz": 17.6, "highest_NQR_line_MHz": 4.86}, "Zr3": {"Vzz_1e21_V_per_m2": 6.22, "asymmetry": 0.54, "isotope": "91Zr", "quadrupole_coupling_size_MHz": 26.4, "highest_NQR_line_MHz": 7.55}, "S1": {"Vzz_1e21_V_per_m2": 3.12, "asymmetry": 0.98, "isotope": "33S", "quadrupole_coupling_size_MHz": 5.24, "highest_NQR_line_MHz": 3.01}, "S2": {"Vzz_1e21_V_per_m2": 1.82, "asymmetry": 0.01, "isotope": "33S", "quadrupole_coupling_size_MHz": 3.05, "highest_NQR_line_MHz": 1.52}, "S3": {"Vzz_1e21_V_per_m2": 1.29, "asymmetry": 0.26, "isotope": "33S", "quadrupole_coupling_size_MHz": 2.17, "highest_NQR_line_MHz": 1.1}, "S4": {"Vzz_1e21_V_per_m2": 1.65, "asymmetry": 0.78, "isotope": "33S", "quadrupole_coupling_size_MHz": 2.76, "highest_NQR_line_MHz": 1.51}, "S5": {"Vzz_1e21_V_per_m2": -2.26, "asymmetry": 0.63, "isotope": "33S", "quadrupole_coupling_size_MHz": 3.79, "highest_NQR_line_MHz": 2.02}, "S6": {"Vzz_1e21_V_per_m2": 1.1, "asymmetry": 0.98, "isotope": "33S", "quadrupole_coupling_size_MHz": 1.85, "highest_NQR_line_MHz": 1.07}}}, "structure": {"cell": {"a": 11.083, "b": 3.692, "c": 11.107, "beta": 107.79}, "sites": [["In", "2e", 0.0513, 0.25, 0.1844], ["Zr", "2e", 0.1475, 0.25, 0.5867], ["Zr", "2e", 0.4586, 0.25, 0.3478], ["Zr", "2e", 0.6699, 0.25, 0.9925], ["S", "2e", 0.1693, 0.25, 0.9813], ["S", "2e", 0.3739, 0.25, 0.543], ["S", "2e", 0.4991, 0.25, 0.123], ["S", "2e", 0.6952, 0.25, 0.7561], ["S", "2e", 0.7986, 0.25, 0.2507], ["S", "2e", 0.9172, 0.25, 0.5857]], "relaxed_in": "r²SCAN", "starting_structure": "a calculated one from the Alexandria database"}, "ground_state": {"method": "r²SCAN", "program": "dft", "energy_above_hull_meV_per_atom": 76, "magnetic_order": "antiferromagnetic", "kind_of_order_is_decided_in_this_method": false}, "notes_on_the_results": {"notes": ["By Löwdin's projections, In's p orbital along the axis of Vzz holds 0.39 electrons, and the two across it 0.32 each on average. These counts move charge from anions to cations, so they compare only between sites with like neighbours, and to about 0.03 electron. In our tests an imbalance of under 0.2 electron followed the gradient poorly.", "At Zr1, Zr2, Zr3, S1, S2, S3, S4, S5 and S6, a coarser mesh of k-points may change the gradient by up to a quarter, or by 0.04 × 10²¹ V/m² where it is small.", "Where the asymmetry is near 1, Vzz's sign and axis say little.", "The remaining notes are on the crystal's structure and ground state.", "The magnetic order is undecided, since the lowest states are too close to rank with confidence. DFT often gives a metal weak moments that the real one lacks, so this one's may not be real."]}, "run_times": {"this_property": ["r²SCAN single point with electric field gradients, 2 runs (40 atoms, spin-polarised): 3.7 min (72 k-points) and 5.8 min (112 k-points) on 16 vCPUs.", "r²SCAN single point (40 atoms, 110 k-points, spin-polarised): 4.6 min on 16 vCPUs (AMD EPYC).", "Together these used 3.8 vCPU-hours."]}}